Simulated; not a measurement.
{"formula": "TaCl2F2", "space_group": "Immm", "property": "effective masses", "method": {"name": "r²SCAN+rVV10 without spin–orbit coupling or phonons, as the bare bands' conductivity masses, averaged over each edge's carriers at 300 K", "program": "The DFT code and BoltzTraP2 26.3.1"}, "notes": ["A carrier's mass is the harmonic mean over directions.", "The distance to the next band is the least at one k-point, among the states within 0.1 eV of the edge.", "Spin–orbit coupling on its heavy atoms can change the masses markedly.", "Values are capped at 50 mₑ. A heavier mass is only rough, and the interpolation's noise can make it far too light.", "Coordinates of k are in the reciprocal axes of the conventional cell.", "The remaining notes are on the crystal's structure and ground state.", "The gap of a halide in r²SCAN+rVV10 is typically 25 to 35% too narrow, by our tests."], "caution": "Some of these results are doubtful; see the notes after them.", "values": {"electron_mass_mₑ": 4.1, "electron_masses_by_direction_mₑ": {"along c": 2.9, "along b": 3.9, "along a": 7.8}, "electron_density_of_states_mass_mₑ": 4.7, "effective_density_of_conduction_states_at_300_K_per_cm3": 2.6e+20, "conduction_bottom_at": "Γ", "distance_to_the_next_conduction_band_eV": 0.36, "hole_mass_mₑ": 6.6, "hole_masses_by_direction_mₑ": {"along c": 2.3, "along a": "over 50", "along b": "over 50"}, "hole_density_of_states_mass_mₑ": 19, "effective_density_of_valence_states_at_300_K_per_cm3": 2.1e+21, "valence_top_at": "near k = (0.17, 0, 0.5)", "distance_to_the_next_valence_band_eV": 2.21}, "structure": {"cell": {"a": 6.625, "b": 7.637, "c": 7.446}, "sites": [["Ta", "4e", 0.2182, 0, 0], ["Cl", "4i", 0, 0, 0.2597], ["Cl", "4j", 0.5, 0, 0.2233], ["F", "8n", 0.2314, 0.2453, 0]], "relaxed_in": "r²SCAN+rVV10", "starting_structure": "a calculated one from the Open Quantum Materials Database"}, "ground_state": {"method": "r²SCAN+rVV10", "program": "dft", "energy_above_hull_meV_per_atom": 15, "magnetic_order": "none"}, "notes_on_the_results": {"notes": ["Holes, whose edge lies at a point near k = (0.17, 0, 0.5): 2.29 mₑ along c, 58 along a and 580 along b, with a harmonic mean of 6.58. Their density-of-states mass, with all bands and valleys, is 18.9 mₑ. At the edge's own wavevector, the next band lies 2.45 eV lower. Among the states within 0.1 eV of the edge, that vertical distance falls to about 2.21 eV."], "on_the_method": {"known_error": "We have no test on bands as narrow as its electrons' and holes', whose masses depend strongly on the functional, and whose real carriers often hop as small polarons."}}, "run_times": {"this_property": ["r²SCAN+rVV10 single point with band energies, 2 runs (10 atoms, 45 k-points): 11 s (bands at 1 k-point) and 14 s (bands at 58 k-points) on 4 vCPUs (Intel Xeon).", "r²SCAN+rVV10 single point with band energies, 3 runs (10 atoms, 45 k-points): from 10 s to 13 s (both of those: bands at 320 k-points) on 16 vCPUs, summing to 35 s.", "BoltzTraP2, band interpolation and Boltzmann transport (10 atoms, 3 bands, 306 irreducible k-points): 5 s on 4 vCPUs (AMD EPYC).", "Together these used 11 vCPU-minutes."]}}